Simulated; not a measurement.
{"formula": "HfI4", "space_group": "C2/c", "property": "point defect", "of": {"defect": "Se on I's site", "site": ["I", "8f", 0.0633, 0.1161, 0.6201]}, "method": {"name": "r²SCAN+rVV10 supercell at one k-point, searched from several starting structures in PBEsol, corrected for its size, and set against HSE06's band edges", "program": "VASP 6.6.1, with our DFT code for the band edges and the permittivity, and pydefect 0.10.1 for the correction", "known_error": "Twenty-four acceptors' levels were 0.26 eV from measured ones on average, and mostly too deep; formation energies were 0.5 eV off for Schottky and Frenkel pairs, nearly all in halides, and a like calculation of neutral oxygen vacancies was 0.8 eV off."}, "notes": ["The remaining notes are on the crystal's structure and ground state.", "The gap of a halide in r²SCAN+rVV10 is typically 25 to 35% too narrow, by our tests.", "With spin–orbit coupling a gap in r²SCAN+rVV10 is usually too narrow, so it needn't be nearer the real one than the gap without."], "caution": "Some of these results are doubtful; see the notes after them.", "structure": {"cell": {"a": 11.801, "b": 11.813, "c": 12.918, "beta": 116.36}, "sites": [["Hf", "8f", 0.0772, 0.1385, 0.1248], ["I", "8f", 0.0535, 0.3658, 0.115], ["I", "8f", 0.0633, 0.1161, 0.6201], ["I", "8f", 0.1742, 0.1172, 0.37], ["I", "8f", 0.1898, 0.3759, 0.8645]], "relaxed_in": "r²SCAN+rVV10", "starting_structure": "a measured one from the Crystallography Open Database"}, "values": {"host_band_gap_eV": 2.86, "stable_charges": [1, 0, -1], "transition_levels": [{"charges": "+1/0", "above_valence_band_eV": 0.48, "below_conduction_band_eV": 2.38}, {"charges": "0/-1", "above_valence_band_eV": 0.82, "below_conduction_band_eV": 2.04}], "formation_energy_with_fermi_level_at_valence_band_top_eV": {"+1": 1.36, "0": 1.84, "-1": 2.66}, "formation_energy_with_fermi_level_in_mid_gap_eV": 1.23, "growth_for_these_energies": {"favours_the_defect": "most", "chemical_potentials_from_elements_at_0_K_eV": {"Se": -1.88, "I": -1.06}, "in_equilibrium_with": ["I₂ gas at 1000 K and 1 bar", "solid HfSe₂ from the Materials Project"]}, "unpaired_electrons": {"+1": 0, "0": 1, "-1": 0}, "capture_of_a_carrier": {"charge_before": 0, "captures": "electron", "zero_phonon_line_eV": 2.04, "relaxation_energy_eV": 0.72, "mean_phonon_energy_meV": 16, "huang_rhys_factor": 44.7, "classical_barrier_to_nonradiative_capture_eV": 0.61, "emission_peak_if_radiative_eV": 1.32, "emission_width_at_300_K_eV": 0.46}}, "ground_state": {"method": "r²SCAN+rVV10", "program": "our DFT code", "energy_above_hull_meV_per_atom": 0, "magnetic_order": "none"}, "notes_on_the_results": {"notes": ["Charges from +1 to −1 were calculated, in a supercell of 60 atoms whose images lie 11.8 Å apart. There, at one mean-value k-point, away from Γ, VASP relaxed eleven defect structures with PBEsol, and then, with r²SCAN+rVV10, the best at each charge that the defect held. A relaxation stops, often at its first step in the second functional, once it is predicted to gain under 4 meV more in the first or 8 meV in the second, and that gain is counted. One that runs out of steps may have up to 50 meV left. The size correction (after Kumagai and Oba) uses a static permittivity of 5.5 to 9.0 by axis. Of three sites it is on the one that is lowest at a charge of −1, by 0.00 and 0.70 eV in PBEsol. Its other charges were started only there, and on another site its levels may differ. Of the four sites that I has, only three were calculated.", "Aligned by the mean electrostatic potential, HSE06's valence-band top lies 0.31 eV below r²SCAN+rVV10's, and its conduction-band bottom 0.24 eV above r²SCAN+rVV10's, whose gap is 2.31 eV with the supercell's settings. These values leave out spin–orbit coupling, which narrows the ground state's gap by 0.28 eV. Unless it is said below, a deep level stays put while those edges move, so its depth changes by that edge's shift.", "At a charge of −1, it has 2 Hf at 2.50 to 2.60 Å, where I had 2 Hf at 2.86 to 3.01 Å. At a charge of 0, with one unpaired electron and 77% of the atoms' spin on one Se and one I, it has 2 Hf at 2.62 to 2.69 Å, where I had 2 Hf at 2.86 to 3.01 Å, and lies 0.4 Å off the site. At a charge of +1, it has 1 I at 2.58 Å and 2 Hf at 2.79 Å, where I had 2 Hf at 2.86 to 3.01 Å, and lies 0.6 Å off the site, and one I atom has moved 0.9 Å towards the defect's site.", "At a charge of 0 the defect can capture an electron from the conduction-band bottom, which frees 2.04 eV. The atoms then move, by 7.3 amu^½ Å in mass-weighted distance, and give 0.72 eV to phonons, so the emission peaks at 1.32 eV. Of that relaxation, 0.10 eV is the correction for the cell's size, mostly for the ions' polarisation beyond it. The motion and its forces are only those within the cell. By the forces that set off that motion, the phonons' mean energy is 16 meV, and so the Huang–Rhys factor is 45. That makes the band 0.25 eV wide at half its height in the cold, and 0.46 eV at 300 K. The two states' parabolas cross 0.61 eV up, which is the classical barrier to capture without light. Any error in HSE06's gap passes into these energies. Stiff modes rule the phonons' mean energy, so the Huang–Rhys factor is a lower bound. In our tests in GaN, this method's emission peaks were 0.15 to 0.9 eV too low.", "I₂ is taken as no richer than at 1000 K and 1 bar, and all else is at 0 K. With the Fermi level less than 0.20 eV below the conduction-band bottom its energy is below zero, so it would form until it had pushed the Fermi level back.", "Only the nearest neighbours are listed, so longer bonds may be left out. HSE06 often makes so wide a gap too narrow, by a few tenths of an eV or, in the widest, by over 2 eV, so levels may lie further from one edge or both than is given, and one just inside the true gap may be missed. The edges' error also passes into the formation energies of charged states, and of those with a shallow or localised carrier.", "The remaining notes are on the crystal's structure and ground state.", "The ground state's band edges weren't searched for again with spin–orbit coupling, so its gap with that may be too wide."]}, "run_times": {"this_property": ["Our DFT code, r²SCAN single point (20 atoms, 12 k-points): 16 s on 4 vCPUs (AMD EPYC).", "Our DFT code, r²SCAN single point (20 atoms, 75 k-points): 20 s on 16 vCPUs (AMD EPYC).", "Our DFT code, r²SCAN single point with band energies, 2 runs (20 atoms): 16 s (30 k-points, bands at 4 k-points) and 37 s (12 k-points, bands at 42 k-points) on 16 vCPUs.", "Our DFT code, r²SCAN single point with band energies (20 atoms, 12 k-points, bands at 5 k-points): 25 s on 4 vCPUs (AMD EPYC).", "Our DFT code, HSE06 single point with band energies (20 atoms, 12 k-points, bands at 1 k-point): 6.4 min on 32 vCPUs (Intel Xeon).", "Our DFT code, r²SCAN DFPT Γ-point phonons, permittivity and Born charges with their ground state (20 atoms, 24 k-points, further k-points of its own for the field's response): 4.4 min on 16 vCPUs (Intel Xeon).", "pydefect, finite-size charge corrections, 12 runs: 2 to 3 s each on 4 vCPUs (Intel Xeon), summing to 29 s.", "Its runs, timed or not, include those on the perfect crystal, and any on an element, but not those behind its hull of competing phases."]}}